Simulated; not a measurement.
{"formula": "Cs3Ho2ScTe6", "space_group": "C2/m", "property": "relaxed structure and formation energy", "method": {"name": "r²SCAN+rVV10", "program": "our DFT code"}, "notes": ["A learned potential took the relaxation's first steps, and DFT finished it. No distortion of lower symmetry was looked for, except any that an order of spins or orbitals brings, so the crystal may be unstable against one.", "The values with spin–orbit coupling rest on a further run, with no atom moved. All the others leave it out. In our tests on six compounds, our DFT code and VASP differed by 0.01 eV per atom on average in the coupling's effect on the formation energy.", "The hull is built from a list of measured and predicted phases of these elements, in the same method. Most of those were relaxed by a learned potential and then loosely by DFT, which in a few left the potential's cell as it was.", "A label such as Cs1 counts that element's sites, in the structure's order.", "The formation energy is relative to bcc Cs, hcp Ho (taken without spin, though weak 5d moments would lower that metal by about 20 meV per atom in r²SCAN with 4f frozen), hcp Sc (ferromagnetic in r²SCAN+rVV10, unlike the real metal; the moments lower that metal by about 40 meV per Sc atom) and trigonal Te.", "Our list of phases has no other structure of this formula, so none was compared.", "Ho is calculated as trivalent, with its 4f electrons held in the core, so their moment and levels are left out. Its PAW file is pslibrary's, regenerated with an added f projector that was set by agreement with VASP.", "Holding 4f in the core leaves false steps in formation energy from one lanthanide to the next. The energy above the hull mostly cancels these steps. A frozen 4f shell overstates the lanthanides' contraction. In our r²SCAN tests against measured cells, insulators' volumes were typically 2% too large with Pr or Nd and 1 to 2% too small with Dy to Tm, against 0.5% too large with Y, La or Lu.", "The gap in r²SCAN+rVV10 is typically 20 to 30% too narrow, by our tests.", "With spin–orbit coupling a gap in r²SCAN+rVV10 is usually too narrow, so it needn't be nearer the real one than the gap without.", "Its values with spin–orbit coupling are our DFT code's without it, plus the changes that VASP finds in r²SCAN, since our DFT code can't add it with our PAW files that hold 4f electrons in the core."], "structure": {"cell": {"a": 7.66, "b": 13.266, "c": 9.192, "beta": 106.13}, "sites": [["Cs", "2a", 0, 0, 0], ["Cs", "4g", 0, 0.3295, 0], ["Ho", "4h", 0, 0.1663, 0.5], ["Sc", "2d", 0, 0.5, 0.5], ["Te", "4i", 0.2393, 0, 0.6888], ["Te", "8j", 0.2241, 0.3381, 0.6869]], "relaxed_in": "r²SCAN+rVV10", "before_relaxation": {"source": "a calculated one from the Alexandria database", "space_group": "C2/m", "cell": {"a": 7.766, "b": 13.452, "c": 9.26, "beta": 106.26}, "sites": [["Cs", "2a", 0, 0, 0], ["Cs", "4g", 0, 0.3304, 0], ["Ho", "4h", 0, 0.1663, 0.5], ["Sc", "2d", 0, 0.5, 0.5], ["Te", "4i", 0.2391, 0, 0.6869], ["Te", "8j", 0.2234, 0.3384, 0.6856]]}}, "values": {"formation_energy_eV_per_atom": -1.592, "energy_above_hull_meV_per_atom": 5, "band_gap_eV": 1.35, "gap_is_direct": false, "least_direct_gap_eV": 1.88, "density_g_per_cm3": 5.7, "volume_Å3_per_atom": 37.39, "magnetic_order_without_4f_moments": "none", "formation_energy_with_spin_orbit_eV_per_atom": -1.579, "band_gap_with_spin_orbit_eV": 1.05, "least_direct_gap_with_spin_orbit_eV": 1.59, "dimensions_of_bonding": 3, "is_polar": false, "nearest_neighbours_Å": {"Sc–Te": 2.98, "Ho–Te": 3.07, "Cs–Te": 3.74}, "neighbours": {"Cs1": "6 Te (4 at 3.74 and 2 at 3.80 Å)", "Cs2": "6 Te (2 at 3.74, 2 at 3.76 and 2 at 3.78 Å)", "Ho": "6 Te (2 at 3.07 and 4 at 3.08 Å) [HoTe₆ octahedron, angles 84 to 94°]", "Sc": "6 Te (4 at 2.98 and 2 at 2.99 Å) [ScTe₆ octahedron]", "Te1": "1 Sc at 2.99 Å, 2 Ho at 3.08 Å and 3 Cs (2 at 3.76 and 1 at 3.80 Å)", "Te2": "1 Sc at 2.98 Å, 2 Ho at 3.07 and 3.08 Å and 3 Cs (2 at 3.74 and 1 at 3.78 Å)"}, "lowest_mixture_of_other_formulas": [{"formula": "CsHoTe2", "space_group": "P6_3/mmc", "share_of_atoms": 0.667, "formation_energy_eV_per_atom": -1.654, "structure_is_by_analogy": true}, {"formula": "CsScTe2", "space_group": "P6_3/mmc", "share_of_atoms": 0.333, "formation_energy_eV_per_atom": -1.485, "structure_is_from": "Alexandria"}], "energy_above_that_mixture_meV_per_atom": 5}, "notes_on_the_results": {"notes": ["Through its 6 Te, Ho shares edges with 3 Ho and 3 Sc. Through its 6 Te, Sc shares edges with 6 Ho. That count leaves out Cs.", "No moments survive from a start with parallel spins.", "The band gap is indirect, from Γ to the zone-boundary point k = (0.5, 0.5, −0.5). The least direct gap lies at Γ. Here k is in the reciprocal axes of the conventional cell.", "In VASP's r²SCAN, the gap with spin–orbit coupling is 1.09 eV, against 1.38 eV without it. Its band edges weren't searched for again with spin–orbit coupling, so its gap with that may be too wide."], "on_the_method": {"known_error": "On compounds with a large volume per atom in our tests, it missed measured formation enthalpies by 0.06 eV per atom and volumes by 1.7% on average. Its competing phases and elements may have used any of our builds. Put on one zero, their energies agreed within 0.13 meV per atom in nine of ten, but about one magnetic run in fifty ended in another state."}}, "run_times": {"relaxation_and_ground_state": ["The learned potential PET-OMat, first guess at the structure, which DFT may not use (12 atoms): 12 s on 4 vCPUs (AMD EPYC).", "Our DFT code, r²SCAN+rVV10 single point (12 atoms, 3×3×3 k-mesh, spin-polarised): 45 s on 4 vCPUs (Intel Xeon).", "Our DFT code, r²SCAN+rVV10 relaxation, 2 runs (12 atoms): 17 s (3×3×3 k-mesh, 5 steps) and 19 s (100 k-points, 2 steps) on 16 vCPUs (Intel Xeon).", "Our DFT code, r²SCAN+rVV10 single point with band energies, 3 runs (12 atoms, 3×3×3 k-mesh): from 16 s (bands at 44 k-points) to 22 s (bands at 77 k-points) on 16 vCPUs (Intel Xeon), summing to 58 s."]}}